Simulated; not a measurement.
{"material": "amorphous Hf₂Ta₂O₉ on monolayer MoS₂", "family": "amorphous insulators on monolayer channels", "design": {"channel": "MoS2", "host": "Ta", "guest": "Hf", "share": 0.5, "nitrogen": 0}, "what": "one cell of amorphous Hf₂Ta₂O₉", "formula": "Hf16Ta16O72", "method": "Quenched from the melt with the learned potential PET-MAD, which also gave the vibrations, and relaxed with its cell in r²SCAN (our DFT code). The gap with vibrations is from one snapshot, so its difference from the gap at rest is noisy. A gap is at Γ. It passes over one filled level for every 20 anions, and up to as many empty ones that are spread over fewer than ten atoms. The optical permittivity is from r²SCAN in VASP.", "check_against_measurements": {"summary": "This method failed its check, against 20 barriers for holes by photoemission on MoS₂ and WS₂ of one or more layers. A change of insulator was 1.31 eV off (root mean square), where 0.5 was allowed and predicting no change gives 1.28. The values were 1.0 eV off, and the worst, one each of TiO₂ and ZnO, 2.5 eV. Three changes of channel on silica were 0.95 eV off, against 0.57. Six conduction edges by internal photoemission were from 0.4 eV too low to 1.4 eV too high. These figures are from before hydrogen was tethered to the anions in the melt. The channel's gap, which the barrier for electrons subtracts, is unchecked, as are the density, the permittivity and the bonds.", "properties": {}}, "caveats": ["By our own rule, a cell is partly crystallised if its cations' strongest Bragg peak is over half a perfect crystal's. Glassy ones have 0.15 to 0.4 of it, and some lie between.", "The hybrid's gaps of these glasses can miss those of real films by about 2 eV either way. Silica's is 9.9 eV against a measured 8.9 (Afanas'ev and Stesmans, 2000)."], "quench_ps": 13.8, "partly_crystallised": false, "density_g_cm3": 7.392, "optical_permittivity_zz": 3.771, "gap_ev": {"r2scan": 4.308, "hse06": 5.371, "dielectric_dependent_pbe0": 6.281, "dielectric_dependent_pbe0_with_vibrations": 5.846}, "cations": {"Hf": {"anions_around": 5.875, "median_bond_angstrom": 2.071}, "Ta": {"anions_around": 5.375, "median_bond_angstrom": 1.951}}, "largest_force_left_ev_angstrom": 0.033, "structure_from_learned_potential": {"lattice_angstrom": [[11.573, 0.0, 0.0], [0.0, 11.573, 0.0], [0.0, 0.0, 11.573]], "sites_fractional": [["Hf", 0.146, 0.5232, 0.5702], ["Hf", 0.0008, 0.3572, 0.0552], ["O", 0.9647, 0.9359, 0.553], ["O", 0.4038, 0.3851, 0.8337], ["O", 0.4425, 0.7705, 0.5056], ["O", 0.8005, 0.7109, 0.7226], ["O", 0.3478, 0.8399, 0.7584], ["Ta", 0.0726, 0.5523, 0.2506], ["O", 0.2218, 0.0839, 0.1718], ["O", 0.5899, 0.9269, 0.9712], ["Hf", 0.2948, 0.9197, 0.1675], ["O", 0.2244, 0.1411, 0.8418], ["O", 0.7285, 0.2887, 0.6646], ["Ta", 0.8775, 0.1292, 0.0248], ["Hf", 0.2645, 0.9853, 0.7348], ["Hf", 0.2822, 0.1969, 0.5292], ["O", 0.6664, 0.8378, 0.1516], ["O", 0.1994, 0.8666, 0.5731], ["O", 0.9311, 0.1305, 0.6987], ["O", 0.4644, 0.6949, 0.9436], ["O", 0.4737, 0.4092, 0.5643], ["Hf", 0.2939, 0.3893, 0.1121], ["Ta", 0.3372, 0.8892, 0.4935], ["O", 0.7798, 0.1579, 0.895], ["Ta", 0.5045, 0.3696, 0.3705], ["O", 0.8974, 0.5232, 0.7033], ["O", 0.4028, 0.3672, 0.236], ["Ta", 0.46, 0.8656, 0.8809], ["O", 0.7791, 0.0232, 0.0929], ["O", 0.0216, 0.0247, 0.2828], ["O", 0.9563, 0.2734, 0.4956], ["O", 0.9333, 0.4863, 0.931], ["O", 0.5696, 0.8067, 0.7721], ["O", 0.5812, 0.4063, 0.9936], ["Ta", 0.3228, 0.6786, 0.0472], ["O", 0.3385, 0.7452, 0.1892], ["Ta", 0.1108, 0.1568, 0.251], ["Ta", 0.8255, 0.5924, 0.8467], ["O", 0.0851, 0.6748, 0.6245], ["O", 0.1261, 0.8712, 0.1084], ["O", 0.1465, 0.3145, 0.181], ["O", 0.9985, 0.6834, 0.2126], ["Ta", 0.0383, 0.7969, 0.5231], ["Ta", 0.3557, 0.4191, 0.6736], ["O", 0.3633, 0.0286, 0.5754], ["O", 0.0865, 0.5316, 0.4094], ["O", 0.6044, 0.1773, 0.1189], ["Ta", 0.8124, 0.5984, 0.5786], ["O", 0.307, 0.9261, 0.345], ["O", 0.4496, 0.5612, 0.7232], ["O", 0.8115, 0.4666, 0.4866], ["O", 0.3061, 0.5641, 0.5588], ["O", 0.9968, 0.2357, 0.925], ["Hf", 0.5103, 0.5257, 0.8858], ["O", 0.9101, 0.8371, 0.0686], ["Hf", 0.9963, 0.1153, 0.5406], ["Ta", 0.3797, 0.208, 0.861], ["O", 0.7528, 0.687, 0.9674], ["O", 0.9797, 0.6966, 0.8746], ["O", 0.4366, 0.0005, 0.1458], ["Ta", 0.6573, 0.3256, 0.1062], ["O", 0.8445, 0.8804, 0.3229], ["O", 0.1168, 0.9337, 0.8159], ["Hf", 0.4858, 0.6047, 0.5443], ["O", 0.626, 0.3997, 0.2411], ["O", 0.7117, 0.8706, 0.5406], ["O", 0.2152, 0.553, 0.1699], ["O", 0.6802, 0.5255, 0.8307], ["O", 0.8179, 0.1057, 0.4706], ["Hf", 0.0494, 0.8389, 0.9524], ["Ta", 0.6856, 0.174, 0.768], ["Ta", 0.7514, 0.8413, 0.0142], ["O", 0.3586, 0.242, 0.6896], ["O", 0.3329, 0.8498, 0.9983], ["O", 0.3996, 0.2467, 0.4233], ["O", 0.224, 0.3577, 0.5685], ["O", 0.1479, 0.1015, 0.6395], ["O", 0.8996, 0.7048, 0.4938], ["O", 0.4062, 0.0312, 0.8436], ["O", 0.3483, 0.2573, 0.0089], ["O", 0.0899, 0.8043, 0.3737], ["O", 0.1444, 0.4341, 0.9872], ["Hf", 0.0942, 0.5536, 0.8749], ["Hf", 0.9915, 0.8581, 0.233], ["Hf", 0.6003, 0.0029, 0.1557], ["O", 0.1497, 0.1636, 0.4139], ["O", 0.4984, 0.5315, 0.3909], ["O", 0.9821, 0.0202, 0.9582], ["O", 0.6672, 0.0372, 0.6944], ["O", 0.816, 0.3036, 0.0636], ["O", 0.9744, 0.1923, 0.1475], ["O", 0.9617, 0.4535, 0.1938], ["Hf", 0.786, 0.2974, 0.504], ["Hf", 0.0511, 0.1115, 0.8166], ["O", 0.378, 0.5222, 0.0219], ["O", 0.6536, 0.622, 0.5721], ["Hf", 0.7143, 0.8651, 0.7168], ["O", 0.5478, 0.2066, 0.8409], ["Ta", 0.7515, 0.9653, 0.4195], ["O", 0.6259, 0.0052, 0.3295], ["O", 0.1879, 0.4892, 0.7458], ["O", 0.1793, 0.6851, 0.9599], ["O", 0.6369, 0.286, 0.4225], ["O", 0.7968, 0.902, 0.8638]]}, "structure_after_r2scan": {"lattice_angstrom": [[11.513, 0.076, 0.119], [0.076, 11.645, 0.145], [0.119, 0.145, 11.57]], "sites_fractional": [["Hf", 0.1414, 0.5217, 0.5719], ["Hf", 0.0001, 0.3577, 0.0556], ["O", 0.9546, 0.9349, 0.5606], ["O", 0.4044, 0.3817, 0.8308], ["O", 0.4378, 0.7688, 0.5066], ["O", 0.8043, 0.7119, 0.7176], ["O", 0.3522, 0.8444, 0.7578], ["Ta", 0.0744, 0.5483, 0.2512], ["O", 0.223, 0.0817, 0.1735], ["O", 0.5917, 0.9231, 0.972], ["Hf", 0.2943, 0.9158, 0.1673], ["O", 0.2269, 0.14, 0.8452], ["O", 0.7317, 0.2939, 0.6611], ["Ta", 0.8777, 0.1307, 0.0308], ["Hf", 0.2685, 0.9899, 0.7386], ["Hf", 0.2768, 0.1986, 0.5299], ["O", 0.6673, 0.8367, 0.1547], ["O", 0.1936, 0.8672, 0.5718], ["O", 0.9231, 0.1307, 0.7077], ["O", 0.4657, 0.6931, 0.9407], ["O", 0.4717, 0.4081, 0.5611], ["Hf", 0.2952, 0.3856, 0.1081], ["Ta", 0.3344, 0.8904, 0.4949], ["O", 0.7794, 0.163, 0.9036], ["Ta", 0.5028, 0.3711, 0.3676], ["O", 0.8945, 0.5214, 0.6977], ["O", 0.4054, 0.3679, 0.2306], ["Ta", 0.4644, 0.8651, 0.881], ["O", 0.7814, 0.0201, 0.0955], ["O", 0.0195, 0.0231, 0.2793], ["O", 0.9561, 0.2723, 0.5], ["O", 0.9371, 0.4876, 0.9266], ["O", 0.5774, 0.812, 0.7714], ["O", 0.579, 0.4032, 0.9874], ["Ta", 0.3234, 0.6767, 0.0489], ["O", 0.3372, 0.7408, 0.1907], ["Ta", 0.1107, 0.1538, 0.2532], ["Ta", 0.8279, 0.5951, 0.8434], ["O", 0.0828, 0.6741, 0.6234], ["O", 0.1256, 0.8733, 0.1075], ["O", 0.148, 0.3119, 0.1829], ["O", 0.0059, 0.6842, 0.2197], ["Ta", 0.0342, 0.7989, 0.5253], ["Ta", 0.3534, 0.4169, 0.6726], ["O", 0.3573, 0.0306, 0.574], ["O", 0.0868, 0.5251, 0.4101], ["O", 0.6039, 0.176, 0.1198], ["Ta", 0.8095, 0.5978, 0.574], ["O", 0.3055, 0.9225, 0.3449], ["O", 0.4474, 0.5582, 0.7186], ["O", 0.811, 0.4701, 0.4797], ["O", 0.3022, 0.5607, 0.5559], ["O", 0.9987, 0.2372, 0.9271], ["Hf", 0.5085, 0.5253, 0.8803], ["O", 0.9107, 0.8316, 0.0711], ["Hf", 0.9903, 0.1141, 0.5485], ["Ta", 0.3844, 0.206, 0.8593], ["O", 0.7562, 0.6847, 0.9694], ["O", 0.9821, 0.6979, 0.8724], ["O", 0.4373, 0.9943, 0.1444], ["Ta", 0.6543, 0.324, 0.1028], ["O", 0.8414, 0.8839, 0.3239], ["O", 0.1191, 0.9365, 0.8199], ["Hf", 0.4824, 0.6031, 0.5394], ["O", 0.6268, 0.3981, 0.237], ["O", 0.7054, 0.8747, 0.54], ["O", 0.218, 0.5503, 0.1684], ["O", 0.681, 0.5327, 0.8301], ["O", 0.817, 0.1094, 0.4686], ["Hf", 0.0488, 0.8381, 0.9532], ["Ta", 0.699, 0.1752, 0.7671], ["Ta", 0.7521, 0.8369, 0.0155], ["O", 0.3575, 0.2408, 0.6887], ["O", 0.3347, 0.8476, 0.9992], ["O", 0.394, 0.2515, 0.4227], ["O", 0.2185, 0.3569, 0.5736], ["O", 0.1425, 0.1046, 0.6462], ["O", 0.8982, 0.7065, 0.4914], ["O", 0.4109, 0.0302, 0.8449], ["O", 0.3515, 0.2538, 0.0076], ["O", 0.0871, 0.8097, 0.3756], ["O", 0.1463, 0.4343, 0.9887], ["Hf", 0.099, 0.5571, 0.8774], ["Hf", 0.9899, 0.8584, 0.2335], ["Hf", 0.6009, 0.0018, 0.1572], ["O", 0.1469, 0.1563, 0.4172], ["O", 0.4968, 0.5316, 0.3861], ["O", 0.9822, 0.022, 0.9631], ["O", 0.6806, 0.0408, 0.6953], ["O", 0.8157, 0.3054, 0.0663], ["O", 0.9746, 0.195, 0.1504], ["O", 0.9625, 0.457, 0.1902], ["Hf", 0.7853, 0.3022, 0.4991], ["Hf", 0.0516, 0.114, 0.8208], ["O", 0.3762, 0.5203, 0.0151], ["O", 0.6495, 0.6219, 0.5715], ["Hf", 0.7234, 0.8692, 0.7159], ["O", 0.553, 0.2033, 0.8318], ["Ta", 0.7496, 0.9708, 0.4201], ["O", 0.6233, 0.0088, 0.3301], ["O", 0.1892, 0.4897, 0.7474], ["O", 0.1796, 0.6871, 0.9632], ["O", 0.6347, 0.2872, 0.4219], ["O", 0.8031, 0.8996, 0.8647]]}, "run_times": ["r²SCAN and HSE06 on the channel in our DFT code, 2 runs (3 to 12 atoms): 8 to 30 s each on 16 vCPUs (AMD EPYC, Intel Xeon).", "melt, quench and vibrations of the glass with PET-MAD, 6 runs (104 atoms): 1,534 to 1,599 s each on 4 vCPUs (AMD EPYC).", "r²SCAN relaxation of the glass in our DFT code, 6 runs (104 atoms): 231 to 659 s each on 16 vCPUs (AMD EPYC, Intel Xeon).", "levels of the glass in our DFT code, once with HSE06 and twice with dielectric-dependent PBE0, 6 runs (104 atoms): 315 to 992 s each on 16 vCPUs (AMD EPYC, Intel Xeon).", "melt and quench of the film with PET-MAD, 16 runs (116 atoms): 1,601 to 2,113 s each on 4 vCPUs (AMD EPYC).", "relaxation of the sheet on the film with PET-MAD and D3, 16 runs (152 atoms): 332 to 629 s each on 4 vCPUs (AMD EPYC).", "r²SCAN+rVV10 relaxation of the stack in our DFT code, 16 runs (152 atoms): 73 to 117 s each on 16 vCPUs (AMD EPYC)."]}